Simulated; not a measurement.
{"formula": "VWFe2", "space_group": "P4/mmm", "property": "magnetic moments under pressure", "method": {"name": "r²SCAN, from cells of slightly less and more volume with the shape and atoms relaxed, at 0 K", "program": "dft", "known_error": "In our tests of r²SCAN on three strongly magnetic metals, the net moment's fall with pressure was within 12% of the measured one in two of them, but three times too small in YFe₂, and in 29 crystals whose d ln m/d ln V was 1 or more, another meta-GGA found no magnetic order in half, and typically differed by a factor of two in the rest."}, "notes": ["The values leave out spin–orbit coupling.", "The remaining notes are on the crystal's structure and ground state.", "r²SCAN puts the magnetic metals Cr, Fe and Co too low in energy beside many of their compounds, so one that has been made can seem unstable, most of all where that element is among its competing phases.", "r²SCAN can give a metal moments that are too large, or that the real one lacks, and can choose the wrong order."], "values": {"log_moment_slope_with_log_volume": 2.28, "hydrostatic_bulk_modulus_GPa": 176}, "structure": {"cell": {"a": 2.961, "c": 5.995}, "sites": [["V", "1a", 0, 0, 0], ["W", "1b", 0, 0, 0.5], ["Fe", "2h", 0.5, 0.5, 0.2355]], "relaxed_in": "r²SCAN", "starting_structure": "a calculated one from the Alexandria database"}, "ground_state": {"method": "r²SCAN", "program": "dft", "energy_above_hull_meV_per_atom": 198, "magnetic_order": "ferrimagnetic"}, "notes_on_the_results": {"notes": ["With 2% less and more volume (steps of 0.02 in ln V), and the shape and atoms relaxed, in the same magnetic order, the pressure changes by +3.62 and −3.43 GPa, which is a bulk modulus of 176 GPa. Each 1% of volume changes a by 0.36% and c by 0.29%.", "The integral of the spin density's size, which is 1.72 μB per atom, changes by −4.82% when squeezed and by +4.30% when stretched, so d ln m/d ln V is 2.28. The net moment changes by −0.064 and +0.034 μB per formula unit."]}, "run_times": {"this_property": ["r²SCAN relaxation in a fixed cell, 7 runs (4 atoms, 3,872 k-points, spin-polarised): from 13 s (1 step) to 26 s (3 steps) on 16 vCPUs (Intel Xeon), summing to 2.0 min."]}}